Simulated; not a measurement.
{"formula": "Fe2V3O8", "space_group": "Cmc2_1", "property": "a calculation that gave no result", "of": {"calculation": "magnetocrystalline anisotropy", "settings": {"functional": "r2SCAN", "self-consistent": false}}, "method": {"name": "magnetocrystalline anisotropy, for the crystal as relaxed in r²SCAN+U (U = 2.5 eV on Fe and 1 eV on V)", "program": "dft"}, "notes": ["The remaining notes are on the crystal's structure and ground state.", "In our tests on oxides, the gap in r²SCAN with a U missed measured ones by 0.5 eV on average, and was about as often too wide as too narrow.", "r²SCAN+U can choose the wrong magnetic order, or give one to a crystal that really has none.", "With a U, an order of the d orbitals can distort a crystal far more than it really does."], "structure": {"cell": {"a": 5.958, "b": 9.959, "c": 9.265}, "sites": [["Fe", "4a", 0, 0.1669, 0], ["Fe", "4a", 0, 0.172, 0.3951], ["V", "4a", 0, 0.3468, 0.7209], ["V", "8b", 0.2454, 0.4212, 0.2095], ["O", "4a", 0, 0.0125, 0.8426], ["O", "4a", 0, 0.1741, 0.6021], ["O", "4a", 0, 0.3302, 0.1176], ["O", "4a", 0, 0.494, 0.8291], ["O", "8b", 0.224, 0.2438, 0.8444], ["O", "8b", 0.2498, 0.0827, 0.1063]], "relaxed_in": "r²SCAN+U (U = 2.5 eV on Fe and 1 eV on V)", "starting_structure": "a calculated one from the Materials Project"}, "ground_state": {"method": "r²SCAN+U", "program": "dft", "energy_above_hull_meV_per_atom": 20, "magnetic_order": "antiferromagnetic"}, "notes_on_the_results": {"notes": ["The anisotropy is not settled, since the spins' response to spin–orbit coupling comes out unstable. An unstable response may be the method's fault, or the calculated collinear order may be no minimum.", "The remaining notes are on the crystal's structure and ground state.", "The crystal's relaxation began in space group P6_3mc with 26 atoms in the primitive cell, and didn't keep that symmetry."]}, "run_times": {"this_calculation": ["r²SCAN single point with force-theorem magnetic anisotropy, stopped by an error, 3 runs (26 atoms, 75 k-points, spin-polarised): 3.1 to 4.2 min each on 16 vCPUs (Intel Xeon), summing to 11 min."]}}